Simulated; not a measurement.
{"formula": "YRh2PdGa4", "space_group": "R-3m", "property": "plasma frequency and Fermi velocity", "method": {"name": "r²SCAN", "program": "The DFT code and BoltzTraP2 26.3.1", "known_error": "In our tests on 28 metals, its plasma frequencies missed the measured ones by 13% in the median and were mostly too high, most of all in the magnets Fe and FeSn, at 1.7 and 2.6 times the measured."}, "notes": ["BoltzTraP2 interpolated the bands from 198 irreducible k-points. The sums over the Fermi surface are at 300 K, without spin–orbit coupling. The plasma frequency is Drude's, unscreened. All electrons are taken to have one mean free path λ, which isn't calculated. Correlations that make electrons heavier are left out."], "values": {"plasma_frequency_eV": 4.6, "rms_fermi_velocity_1e5_m_per_s": 5.57, "resistivity_times_mean_free_path_1e-16_ohm_m2": 14.7, "lowest_plasma_frequency_eV": 2.77, "highest_plasma_frequency_eV": 5.28, "resistivity_times_mean_free_path_along_best_axis_1e-16_ohm_m2": 11.8, "resistivity_times_mean_free_path_along_worst_axis_1e-16_ohm_m2": 29.6}, "structure": {"cell": {"a": 4.217, "c": 25.799}, "sites": [["Y", "3a", 0, 0, 0], ["Rh", "6c", 0, 0, 0.2322], ["Pd", "3b", 0, 0, 0.5], ["Ga", "6c", 0, 0, 0.1289], ["Ga", "6c", 0, 0, 0.399]], "relaxed_in": "r²SCAN", "starting_structure": "a calculated one from the Alexandria database"}, "ground_state": {"method": "r²SCAN", "program": "dft", "energy_above_hull_meV_per_atom": 98, "magnetic_order": "none"}, "notes_on_the_results": {"notes": ["The plasma frequency is 5.28 eV in the ab plane and 2.77 along c, with a root mean square of 4.60. On their own k-mesh, these sums have 0.43 states per eV and atom at the Fermi level.", "The resistivity times λ is 11.8 × 10⁻¹⁶ Ω m² in the ab plane and 29.6 along c, with a harmonic mean of 14.7."]}, "run_times": {"this_property": ["r²SCAN single point with band energies (8 atoms, 392 k-points, bands at 80 k-points): 17 s on 4 vCPUs (Intel Xeon).", "r²SCAN single point with band energies, 2 runs (8 atoms, 392 k-points): 7 s (bands at 198 k-points) and 14 s (bands at 320 k-points) on 16 vCPUs (AMD EPYC).", "BoltzTraP2, band interpolation and Boltzmann transport, 2 runs (8 atoms, 5 bands): 7 s (80 irreducible k-points) and 7 s (198 irreducible k-points) on 4 vCPUs (AMD EPYC).", "Together these used 7.7 vCPU-minutes."]}}